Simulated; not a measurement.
{"property": "core-level binding energies and their shifts (XPS)", "surface": "bare Cu(111)", "species": "AlHMe2 (hydridodimethylaluminium), adsorbed whole. 1 of its H is bonded to 1 Cu of the surface; its Al is bonded to 3 Cu of the surface.", "structure_from": "r²SCAN+rVV10 in our DFT code relaxed it, after a search with a learned potential. It's the lowest structure found in which the adsorbate stays whole, and its reactions, which may lead lower, weren't searched for. In that functional it lies at -1.75 eV from the clean slab and the free adsorbate.", "series": ["Core levels after adsorption of compounds of Al on bare Cu(111), changing the ligands", "Core levels after adsorption of AlHMe2 on the close-packed faces of bare metals, changing the metal", "Core levels after adsorption of AlHMe2 on the metals, nitrides and oxides that meet in selective deposition, changing the surface"], "slab": "The slab was cut from the bulk crystal, with 4 atomic layers. The lowest 2 are held at the bulk's places. Here its cell has 64 Cu, Al, 7 H and 2 C in all, on 0.88 nm², which makes 1.14 of the added species per nm².", "definition": "A binding energy is the energy that takes one electron out of that atom's core shell, with the other electrons relaxed and the nuclei held, as in the main line of an X-ray photoelectron spectrum (XPS). It counts from the Fermi level. For a shift from a gas, the clean face's work function is added. A shift is this line less the other, so that a positive one is a higher binding energy. Its initial-state part is the change in the depth of the shell's Kohn–Sham level without a hole, and its final-state part is the rest, which is negative where the hole is better screened. Satellites, multiplets and vibrations are left out.", "method": "Plane-wave PAW DFT in VASP 6.6.1, in r²SCAN, RPBE and PBEsol, all on that one structure, with a cutoff of 450 eV, real-space projectors, Gaussian smearing of 0.15 eV, a shifted 4×4 mesh, and the Coulomb kernel cut off across the vacuum. The PAW files are Cu, Al_GW, H and C. Each energy is the difference of two self-consistent total energies, with and without the hole (ΔSCF). The hole is spherical and has no spin, and the rest of the core is frozen. The runs have no spin. The electron goes to the Fermi level. Our own classical correction, for a charge and its mirror image with the calculated dipole, takes out the repulsion of the hole's periodic images. Charges are Bader's, from critic2, and count the hole's own. They're only a rough guide to a shift, since a hole makes its atom's basin swell, and the border between two atoms of one element moves easily. So a species' gain of Bader electrons overstates what the hole draws from the slab, most of all where its atom is bonded to the surface. A bond here is a distance within about 0.4 Å of the sum of two covalent radii. For H that is 0.3 Å, but one of the species' that bridges to the surface stays bonded until it's about a fifth further off than in the free molecule.", "scale": "The calculation gives only differences, so each functional is made to match one measured line of each element, which no shift depends on: Al 2p3/2 at 72.7 eV from the Fermi level in aluminium (as given by Preobrajenski et al., 2021); C 1s at 290.84 eV in CH4 gas (as given by Wang and Chong, 2025); Cu 2p3/2 at 932.7 eV from the Fermi level in copper (as given by the X-Ray Data Booklet).", "known_errors": "Our lab check was on faces of metals, clean and with atoms or small molecules. r²SCAN missed 19 measured shifts of the substrate's own top atoms by 0.07 eV on average, or 20% of their mean size (RPBE by 0.06 eV and PBEsol by 0.06 eV), and by 0.1 at most, and had the right sign in 15 of the 15 of 0.2 eV or more. It missed 34 binding energies by 0.20 eV on average, or 0.05% (RPBE by 0.26 eV and PBEsol by 0.27 eV), and by 0.7 at most. In a change of those from one species or surface to another it missed by 0.29 eV, or 23% of the changes' mean size. That met our own marks. It had no case like this one, with such a species on this sort of substrate, so these values' errors may be larger. The scale of Al is set in a metallic crystal, and carries over to other materials less well. On such scales r²SCAN's binding energies of gases were off from measurements by -0.1 to +0.1 eV for Sn, -1.2 to -0.3 eV for Ti, -1.1 to -0.3 eV for Cr, +0.3 to +0.4 eV for Fe and +0.2 to +0.9 eV for Co (at most 0.3%), and no other element was tested. A distance between such a line and another element's has that error too, and shifts between like compounds should be surer. On the molecules by which we chose the PAW files, r²SCAN's shifts differed on average from those of all-electron PySCF, whose whole core relaxes, by 0.15 eV for Al (6%; 6 molecules; 0.09 eV in the final-state part alone), 0.05 eV for C (1%; 10 molecules; 0.03 eV in the final-state part alone) and 0.09 eV for Cu (16%; 3 molecules; 0.10 eV in the final-state part alone). In tests on Al, Cu or Ru, a line moved by 0.02 eV on average and 0.07 at most with the holes twice as far apart, at the same coverage (6 holes, in PBEsol); by 0.01 eV on average and 0.02 at most with a finer k-mesh (6 holes, in PBEsol); by 0.04 eV on average and 0.14 at most with a cutoff of 600 eV and exact projectors (6 holes, in r²SCAN). At the top of a tall species the holes' distance moved one by 0.11 eV. No thicker slab of a metal was tested. No shift of a surface species from a free molecule was checked against measurements, and such a one also has the error of the face's vacuum level. The lines are for this coverage, and include the field of the species in the other cells. In three PBEsol tests outside metals, a quarter of the coverage moved a line by 0.14 to 0.37 eV, or 14 to 27% of the species' change to the vacuum level. A line also depends on its structure: bonds 0.02 Å shorter moved one molecule's Hf 4f by 0.22 eV.", "substrate": {"about": "Its own lines are of a hole in a supercell of 64 atoms of the bulk crystal, at the slab's calculated lattice. The scales' crystals have lattices of their own, so even a pure metal's line can differ a little from the one that sets its scale.", "binding_energy_eV": {"Cu 2p3/2": {"r²SCAN": 932.8, "RPBE": 932.81, "PBEsol": 932.81}}, "clean_face's_work_function_eV": {"r²SCAN": 4.85, "RPBE": 4.61, "PBEsol": 4.92}, "work_function_with_the_species_in_r²SCAN_eV": 4.69}, "lines": [{"line": "Al 2p3/2", "atom": "Al1", "which_is": "Al in AlHMe2, bonded to H and 2 C, and to 3 Cu of the surface", "atoms_like_it_with_itself": 1, "bond_lengths_ang": {"H": [1.84], "C": [1.97, 1.97], "surface Cu": [2.49, 2.64, 2.66]}, "height_over_the_clean_face's_outermost_heavy_atom_ang": 2.2, "binding_energy_eV": {"r²SCAN": 72.23, "RPBE": 72.29, "PBEsol": 72.25}, "shifts": [{"from": "free AlHMe2's Al bonded to H and 2 C", "eV": {"r²SCAN": -2.72, "RPBE": -2.85, "PBEsol": -2.61}, "initial-state_part_in_r²SCAN_eV": 0.49, "final-state_part_in_r²SCAN_eV": -3.21}], "in_r²SCAN": {"bader_charge_without_and_with_the_hole_e": [2.14, 1.56], "species'_gain_of_bader_electrons_with_the_hole": 1.16, "correction_for_the_hole's_images_already_included_eV": -0.02}}, {"line": "C 1s", "atom": "C2", "which_is": "C in AlHMe2, bonded to 3 H and Al", "atoms_like_it_with_itself": 2, "bond_lengths_ang": {"H": [1.09, 1.09, 1.1], "Al": [1.97]}, "height_over_the_clean_face's_outermost_heavy_atom_ang": 3.1, "binding_energy_eV": {"r²SCAN": 282.86, "RPBE": 282.96, "PBEsol": 282.93}, "shifts": [{"from": "free AlHMe2's C bonded to 3 H and Al", "eV": {"r²SCAN": -1.95, "RPBE": -2.08, "PBEsol": -1.9}, "initial-state_part_in_r²SCAN_eV": 0.36, "final-state_part_in_r²SCAN_eV": -2.31}], "in_r²SCAN": {"bader_charge_without_and_with_the_hole_e": [-0.71, -1.37], "species'_gain_of_bader_electrons_with_the_hole": 0.49, "correction_for_the_hole's_images_already_included_eV": -0.12}}, {"line": "Cu 2p3/2", "atom": "Cu3", "which_is": "surface Cu bonded to H and 9 Cu, and to Al of the species", "atoms_like_it_with_itself": 1, "bond_lengths_ang": {"H": [1.59], "Cu": "2.51 to 2.56", "species Al": [2.49]}, "height_over_the_clean_face's_outermost_heavy_atom_ang": 0.1, "binding_energy_eV": {"r²SCAN": 933.16, "RPBE": 933.16, "PBEsol": 933.18}, "shifts": [{"from": "the substrate's own line", "eV": {"r²SCAN": 0.36, "RPBE": 0.35, "PBEsol": 0.37}, "initial-state_part_in_r²SCAN_eV": 0.57, "final-state_part_in_r²SCAN_eV": -0.21}], "in_r²SCAN": {"bader_charge_without_and_with_the_hole_e": [-0.09, 0.45], "correction_for_the_hole's_images_already_included_eV": 0.0}}, {"line": "Cu 2p3/2", "atom": "Cu4", "which_is": "surface Cu bonded to 9 Cu, and to Al of the species", "atoms_like_it_with_itself": 2, "bond_lengths_ang": {"Cu": "2.49 to 2.55", "species Al": [2.66]}, "height_over_the_clean_face's_outermost_heavy_atom_ang": 0.0, "binding_energy_eV": {"r²SCAN": 932.71, "RPBE": 932.71, "PBEsol": 932.7}, "shifts": [{"from": "the substrate's own line", "eV": {"r²SCAN": -0.1, "RPBE": -0.1, "PBEsol": -0.11}, "initial-state_part_in_r²SCAN_eV": -0.14, "final-state_part_in_r²SCAN_eV": 0.04}], "in_r²SCAN": {"bader_charge_without_and_with_the_hole_e": [-0.12, 0.38], "correction_for_the_hole's_images_already_included_eV": 0.0}}], "agreement_of_the_functionals": {"shifts_whose_sign_they_agree_on": 3, "shifts_whose_sign_they_disagree_on": 0, "other_shifts_within_0.1_eV_of_zero_in_one_or_more": 1, "their_mean_span": "0.11 eV, or 9% of the shifts' mean size"}, "clean_face's_top_atoms'_binding_energies_in_r²SCAN_eV": ["Cu bonded to 9 Cu, 0.0 Å deep: 932.48", "Cu bonded to 12 Cu, 2.0 Å deep: 932.77"], "structure": {"about": "In Å, with z along the outward normal. The atoms with lines are numbered, and the rest of the species and the slab's nearest atoms follow.", "cell_ang": [[10.07, 0.0, 0.0], [-5.035, 8.721, 0.0], [0.0, 0.0, 21.0]], "atoms": ["Al1 0.00 0.00 0.00", "C2 -1.70 -0.28 0.95", "Cu3 0.04 1.36 -2.09", "Cu4 1.29 -0.87 -2.16", "H 0.09 1.75 -0.56", "C 1.66 -0.47 0.94", "H 2.59 -0.10 0.49", "H 1.77 -1.55 1.05", "H 1.60 -0.04 1.95", "H -1.98 -1.34 0.97", "H -1.57 0.04 1.99", "H -2.55 0.27 0.54", "Cu 0.05 -0.11 -4.18", "Cu 1.31 -2.31 -4.21", "Cu 0.04 -3.04 -2.16", "Cu 2.56 -0.13 -4.20", "Cu 2.55 -3.03 -2.18", "Cu 1.31 3.53 -2.17", "Cu -1.22 -0.87 -2.17", "Cu -1.23 3.53 -2.17", "Cu -1.20 2.04 -4.19", "Cu 3.82 -0.86 -2.18", "Cu 2.58 1.33 -2.18", "Cu -2.50 1.33 -2.18", "Cu 1.30 2.05 -4.19", "Cu -3.74 -0.86 -2.18", "Cu -1.21 -2.32 -4.21", "Cu 0.05 4.22 -4.19", "Cu 3.83 -2.31 -4.20", "Cu -2.46 -0.13 -4.20"]}, "run_times": ["the ground state of a slab in VASP, in PBEsol and then RPBE and then r²SCAN (74 atoms): 1,263 s on 16 vCPUs (Intel Xeon).", "a core hole of a slab in VASP, in PBEsol and then RPBE and then r²SCAN, 4 runs (74 atoms): 1,164 to 2,216 s each on 16 vCPUs (AMD EPYC, Intel Xeon)."]}